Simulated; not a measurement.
{"material": "amorphous Si₆₄Al₃₆ oxynitride with 55% N", "nominal_atomic_percent": {"Al": 14.83, "N": 32.34, "O": 26.46, "Si": 26.37}, "how_its_cells_were_made": "The learned potential PET-MAD-S 1.6 cooled 6 melts of about 101 atoms (starting temperature 3700 to 4200 K) at 82 to 92 K/ps, with its pressure corrected to DFT's, to 45% of their starting temperature, and then to 300 K in a few ps. VASP, in r²SCAN+rVV10 without spin, then relaxed each glass's atoms and volume at 0 K. Springs kept the hot anions from pairing. So fast a quench leaves more disorder than a real glass has, and the composition may really crystallise or unmix.", "cell": "Number 4 of 6. One cell's values scatter about the glass's.", "atoms_in_the_cell": {"Al": 15, "N": 33, "O": 27, "Si": 27}, "structure": {"method": "A learned potential's quench, last relaxed in r²SCAN+rVV10 by our DFT code.", "cubic_cell_side_angstrom": 10.605, "positions_angstrom": {"Al": [[7.45, 8.88, 2.9], [2.43, 0.58, 0.23], [1.12, 5.73, 5.13], [9.13, 5.13, 4.96], [6.42, 6.62, 4.57], [10.36, 0.71, 4.55], [9.36, 6.05, 9.81], [8.75, 2.86, 2.86], [6.07, 0.81, 8.15], [7.66, 2.67, 5.22], [7.27, 4.75, 8.02], [2.66, 0.57, 3.16], [0.7, 1.8, 1.85], [0.32, 1.72, 9.17], [4.99, 6.85, 7.21]], "N": [[4.61, 1.81, 7.47], [7.12, 10.12, 1.59], [0.35, 6.81, 9.37], [7.86, 8.79, 7.06], [5.34, 10.09, 6.88], [0.7, 0.26, 3.02], [10.42, 3.32, 2.33], [7.92, 3.5, 6.85], [5.25, 6.24, 10.6], [3.87, 0.73, 4.56], [2.25, 2.2, 9.38], [0.41, 0.89, 0.22], [1.62, 6.08, 6.86], [1.67, 8.69, 7.64], [5.26, 1.53, 2.15], [10.29, 10.25, 6.02], [7.95, 0.85, 7.37], [3.05, 5.06, 9.11], [7.86, 2.35, 1.31], [6.61, 6.53, 8.06], [0.09, 6.29, 1.42], [2.27, 3.39, 6.96], [10.29, 6.22, 4.18], [3.98, 7.64, 8.55], [2.56, 1.82, 1.68], [0.55, 8.9, 0.58], [6.45, 0.73, 10.03], [2.47, 0.47, 7.08], [6.49, 7.28, 2.86], [4.21, 3.59, 0.37], [4.1, 3.3, 3.39], [10.44, 10.47, 8.51], [6.89, 3.96, 9.68]], "O": [[8.1, 4.02, 4.07], [4.11, 5.87, 2.44], [5.64, 7.71, 5.78], [8.84, 5.68, 8.13], [7.95, 6.79, 10.46], [9.13, 8.33, 2.76], [10.57, 4.3, 5.7], [4.28, 5.33, 6.86], [9.38, 4.45, 0.14], [2.59, 5.27, 4.43], [8.73, 9.6, 10.09], [9.95, 7.52, 7.0], [2.69, 9.92, 1.8], [1.41, 4.16, 0.41], [7.05, 9.49, 4.54], [5.41, 5.26, 4.58], [0.92, 1.95, 5.04], [10.44, 2.36, 7.44], [8.85, 1.65, 4.24], [1.11, 8.13, 3.06], [6.16, 1.99, 4.88], [9.09, 2.43, 9.33], [2.6, 7.12, 0.3], [3.13, 10.06, 9.68], [7.91, 6.29, 5.69], [6.33, 4.75, 1.63], [6.28, 8.66, 9.86]], "Si": [[7.17, 9.84, 10.52], [5.67, 4.47, 0.16], [4.13, 0.55, 6.27], [0.97, 10.16, 7.15], [5.61, 6.23, 1.93], [0.76, 7.19, 7.75], [0.1, 4.57, 1.27], [10.29, 10.02, 10.22], [3.65, 6.54, 9.81], [9.01, 10.11, 7.2], [8.34, 7.1, 7.15], [3.1, 9.06, 8.45], [6.58, 7.09, 9.7], [2.8, 4.99, 7.38], [2.98, 2.04, 7.8], [0.96, 7.26, 0.26], [4.02, 4.94, 3.81], [10.31, 7.25, 2.91], [8.73, 2.31, 7.68], [2.7, 3.74, 10.12], [4.98, 1.88, 3.86], [6.49, 9.16, 6.01], [4.02, 2.68, 1.81], [1.15, 9.43, 2.13], [6.6, 1.1, 1.18], [8.2, 3.22, 10.52], [0.81, 3.01, 6.19]]}}, "density": {"method": "The volume that VASP's r²SCAN+rVV10 gave after the learned potential's quench.", "known_error": "It was 4% from the measured density (root mean square) in 45 oxide glasses and dense films.", "g_per_cm3": 2.86}, "thermal_conductivity": {"method": "Calculated by the harmonic theory of Allen and Feldman, in r²SCAN+rVV10 without spin, by our plane-wave PAW DFT code. That relaxed the cell's atoms again at its volume, to 0.003 eV/Å, and found its force constants by perturbation theory, at 500 eV and Γ. They were interpolated to 4×4×4 wavevectors, with the long-ranged forces of the Born charges. A mode's diffusivity sums its couplings to the others by the heat flux, and we gave that sum's delta function a Gaussian's standard deviation of 1.6 meV, which is four spacings of the lower half of the modes. The modes have Bose–Einstein statistics, and the structure is frozen at every temperature. Anharmonicity, the long free paths of sound waves, any electrons' heat and a film's interfaces are left out.", "known_error": "It usually reads low, and it failed its check on films. For about 55 bulk oxide glasses at room temperature, it gave a median 0.8 of the measured value, and 0.65 to 1.1 for eight in ten. About a quarter of those were measured as diffusivities, which we multiplied by our own heat capacities. For 19 oxide and nitride films the median was 0.8 too, but that range was 0.5 to 1.6, and it predicted the changes between one laboratory's films no better than assuming none. In–Zn and In–Ga–Zn oxides read 0.45 to 0.75, and no oxide of Hf or Zr could be checked. Other temperatures are nearly unchecked, and the cold values can be much lower still, as Si₃N₄'s was at 100 K.", "cautions": ["Some of these results are doubtful; see the notes after them."], "at_300_k_w_per_m_k": 1.27, "along_x_y_and_z_at_300_k_w_per_m_k": [1.23, 1.31, 1.27], "by_temperature_w_per_m_k": {"100 K": 0.491, "150 K": 0.775, "200 K": 0.991, "250 K": 1.15, "300 K": 1.27, "400 K": 1.43, "500 K": 1.53, "600 K": 1.59}, "notes_on_the_results": {"cautions": ["In this cell, halving or doubling the Gaussian changes the value at 100 K by 12%."]}}, "dielectric_response": {"method": "Perturbation theory in r²SCAN+rVV10 by our DFT code, on a shifted 2×2×2 mesh, with the ions' part from the harmonic modes at Γ. One soft mode can dominate that part in a cell.", "known_error": "These weren't themselves checked against measurements. In 356 oxide cells both constants were a median 2% above those of a method in VASP, whose static constant erred by about 25% against measured oxides. That one was 1.6 to 1.8 times too high for five of nine films with much La or Zr, and only 0.4 to 0.6 of the four highest measured constants, those of Nb₂O₅, SrTa₂O₆, LaLuO₃ and a bismuth borate.", "electronic_dielectric_constant": 3.32, "static_dielectric_constant": 7.74, "mean_born_charges_e": {"Al": 2.76, "N": -2.27, "O": -1.91, "Si": 3.16}}, "run_times": ["r²SCAN+rVV10 relaxation, perturbation theory with a field and Allen–Feldman sums in our DFT code (102 atoms): 364 s on 16 vCPUs (AMD EPYC)."]}